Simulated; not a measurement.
{"formula": "Mg3Zn2Ga3", "space_group": "Cmcm", "property": "orbital make-up of the electronic states", "method": {"name": "r²SCAN, with Löwdin's projections of the states", "program": "our DFT code", "known_error": "In our tests on 61 crystals, our DFT code and VASP agreed within 0.05 eV on a centre and 1 point on a share nine times in ten, but another choice of orbitals often changes a share by 10 to 60% of itself, and typically moves a centre by 0.1 eV, or by 0.3 for an early metal's d and 0.7 for a metal's p."}, "notes": ["Our DFT code projects the states on free atoms' orbitals, made orthogonal by Löwdin's method, and our own script averages over energy, so counts and shares are approximate.", "A shell's centre is the mean energy of the middle 80% of its filled states, over all its element's atoms, and its marks are the means around their 10% and 90% points. Its count includes its share of the bonds, so a formally empty shell has one too.", "In our tests against measurement (in arXiv:1505.05245 and arXiv:2007.11150), r²SCAN put the d states of Zn and Cd 1.6 to 3.2 eV too high.", "Energies are from the Fermi level, and states are counted down to −17 eV. A shell may have gaps between its marks, so its centre is a mean and needn't be a level. Weight in a distant band can pull a mark far out, and the centre too.", "Densities of states are of both spins, and are converged to about 5%, except beside narrow peaks and in dips. Those at the Fermi level are averaged over about 0.1 eV, so beside a steep edge they take in its tail.", "The rest of the states lies in shells that aren't named, such as most elements' outer s, or in no orbital, as between the atoms. Most metals' empty p shells aren't projected on, so their neighbours' counts and shares take in part of that weight."], "structure": {"cell": {"a": 4.194, "b": 9.978, "c": 13.857}, "sites": [["Mg", "4c", 0, 0.1485, 0.25], ["Mg", "8f", 0, 0.4246, 0.1158], ["Zn", "8f", 0, 0.2863, 0.6064], ["Ga", "4c", 0, 0.8666, 0.25], ["Ga", "8f", 0, 0.1148, 0.0402]], "relaxed_in": "r²SCAN", "starting_structure": "a calculated one from the Alexandria database"}, "values": {"filled_shells": {"Zn 3d": {"electrons_per_atom": 9.9, "centre_eV": -7.86, "lower_mark_eV": -8.1, "upper_mark_eV": -7.6}, "Ga 4s": {"electrons_per_atom": 1.5, "centre_eV": -6.52, "lower_mark_eV": -9.4, "upper_mark_eV": -2.1}, "Ga 4p": {"electrons_per_atom": 3.3, "centre_eV": -3.02, "lower_mark_eV": -7.1, "upper_mark_eV": -0.6}}, "states_at_the_fermi_level_per_eV_per_atom": 0.29, "mean_states_per_eV_per_atom_in_ranges_from_the_fermi_level": {"−1.5 to 0 eV": 0.32, "−0.3 to 0 eV": 0.3, "0 to 0.3 eV": 0.29, "0 to 1.5 eV": 0.3}, "shares_at_the_fermi_level_percent": {"Ga 4p": 65, "Ga 4s": 8, "Zn 3d": 1, "the rest": 26}, "states_at_the_fermi_level_per_eV_per_atom_of_its_element": {"Zn 3d": 0.012, "Ga 4s": 0.059, "Ga 4p": 0.5}}, "ground_state": {"method": "r²SCAN", "program": "our DFT code", "energy_above_hull_meV_per_atom": 38, "magnetic_order": "none"}, "notes_on_the_results": {"notes": ["Within 1.5 eV of the Fermi level the density of states, per eV and atom and averaged over about 0.1 eV, is highest (0.36) at +1.15 eV. Within 1.5 eV of the Fermi level it is lowest (0.26) at +0.55 eV."]}, "run_times": {"this_property": ["Our DFT code, r²SCAN single point with density of states (16 atoms, 243 k-points, 1,445-point k-mesh for the density of states): 45 s on 16 vCPUs (AMD EPYC)."]}}